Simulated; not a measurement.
{"film": "hydrogenated amorphous silicon, with 10% H", "gas": "CO₂", "method": "Plane-wave PAW DFT in VASP 6.6.1, at Γ, in fixed periodic cells with one neutral molecule or atom of the gas. The learned potential PET-MAD-S 1.6, with D3, proposed the sites and paths, and chose the optimiser's steps. Any structure here was then relaxed on r²SCAN+rVV10's own forces, with a cutoff of 400 eV and VASP's standard PAW datasets for most non-metals. Those settings also gave the vibrations, and leave multiple bonds such as N₂'s about 1% too long. Energies are single points at those structures, with more accurate datasets and a cutoff of 600 eV, in r²SCAN+rVV10, rev-vdW-DF2, PBE0-D3(BJ) and r²SCAN. The last lacks long-range dispersion, and any of them may prefer another site or path than the first's. Spin is assumed to be absent. Energies have no zero-point or thermal term, unless they say so.", "cells": "The film is modelled by 6 periodic cells, with no surface, which were chosen from 20 for a low energy, a wide gap and few dangling bonds. First learned NEP potentials quenched them from the melt at a median of about 20 K/ps and a chosen density, with springs against gas molecules, and the learned PET-MAD-S 1.6 annealed those. r²SCAN, in an earlier build of our DFT code, then aged each by keeping whichever of over 100 local disturbances lowered it, and r²SCAN+rVV10 relaxed it to zero stress. This case tried 5 of them, with their atoms relaxed again in VASP.", "check_against_measurements": "This case has no verdict of its own. r²SCAN+rVV10's medians, with zero-point energy, were compared with measurements by marks that were set beforehand. Plain, melt-quenched amorphous SiO₂ passes, against silica glass. For He, Ne, H₂, O₂, Ar and N₂ the barriers to diffusion are off by 0.11 eV (14%) on average, and the permeabilities, at 200 to 1,000 °C, by a factor of 5. With Kr too, the permeabilities' activation energies are off by 0.16 eV (19%). Ar's barriers are too high, and O₂'s and N₂'s too low. SiO₂ of ordinary density that was built by bond switching is too open: its permeabilities are about 30 times too high, and their activation energies just miss their mark of 25%. A looser set of four barriers to diffusion, whose real films may differ from these cells, is off by 44%, and misses its mark of 35%. He's in amorphous ZrSiO₄ is within 1%, and water's is too low by under 10% in SiO₂ and by about a quarter in porous SiCOH, but H₂'s in hydrogenated carbon is six times too high. Against membranes that probably have pores or defects, with no mark, the activation energies of He and H₂ in SiC:H are six to eight times too high, and in the most methylated SiCOH, He's is about 20% too high and CO₂'s a third of the measured one. So a deposited film may pass a gas far more easily than these cells do.", "known_errors": "These are of the barrier to permeation in r²SCAN+rVV10, with percentages of the values' mean size. A case's cells scatter by 0.42 eV (37%) on average, as a standard deviation, so a median of five is itself rough. In cells of 22 films, nearly all of light elements, eight k-points or single points in a second code (our DFT code) each moved it by under 0.01 eV (under 1%) on average. Relaxing at the final settings moved it by 0.02 eV (1%), mostly through one cell that fell by a fifth. In the learned potential, eight copies of the cell with one molecule lowered it by 0.04 eV (3%) on average, and by up to 0.12 eV, in the 20 that converged. A harder search from another seed gave the same value, to 0.03 eV, in 24 of 28 cells, a lower one in two, a higher one in one, and no path in one. ", "film_alone": {"atoms_in_a_cell": {"H": 12, "Si": 108}, "density_g_per_cm3": 2.16, "median_gap_at_Γ_eV": {"r²SCAN+rVV10": 1.17, "rev-vdW-DF2": 1.01, "PBE0-D3(BJ)": 2.23, "r²SCAN": 1.18}}, "definitions": "A cell's path is the lowest that was found on which the gas can go on without end, in any one direction, through the periodic film. A window is a narrow place between two voids, and a top is a maximum of the energy along a path. The barrier to permeation is the highest top's energy minus the free gas's, and is negative where the whole path lies below that. The barrier to diffusion is that top's energy minus the cell's lowest site's, for a gas that has come to equilibrium among the sites. The gas has to stay whole, with no new covalent bond, though it may bind to a metal's ion, and H₂O, NH₃, HF and H₂ to any cation. Nothing here includes pinholes, cracks, grain boundaries, pores wider than a cell or transport after a reaction, any of which can carry far more in a real film. The potential searched the windows, dropping any hop in which the gas reacts, and it alone shows that a path joins up. DFT converged those of its tops that could be the highest, and their rivals, and then relaxed to both sides of the highest. A ring is a loop of the film's bonds at that top. The gas is followed in straight lines from the top to the minima on both sides, and may cross the smallest ring well before or after the top, which counts only if that ring is still whole. A larger ring is also named if one was found around the gas at the top. A top's lowest vibration is taken for the one along the path, and is left out. The gas's vibrations are harmonic, with the film held. One whose force constant is negative or under 0.05 eV/Å² is listed as soft, and is raised to that wherever it's used. The film's strain energy is that of its atoms as they stand, with the gas taken away, minus the relaxed film's. Two of the film's atoms count as bonded up to 0.33 Å beyond their covalent radii's sum, but not a metal to a metal, Si or Ge, nor two cations that only share an edge. A bond is listed as broken or made only if their distance also changes by more than 0.5 Å.", "cells_with_a_value": 1, "doubts": ["Some of these results are doubtful; see the notes after them."], "median_barrier_to_permeation_eV": {"r²SCAN+rVV10": 1.44, "rev-vdW-DF2": 1.45, "PBE0-D3(BJ)": 1.35, "r²SCAN": 1.79}, "methods_with_dispersion_agree_on_that": {"on_the_sign": true, "spread_eV": 0.1, "as_a_percent_of_r²SCAN+rVV10's": 7}, "median_barrier_to_diffusion_eV": {"r²SCAN+rVV10": 1.35, "rev-vdW-DF2": 1.27, "PBE0-D3(BJ)": 1.29, "r²SCAN": 1.36}, "r²SCAN+rVV10's_medians_with_the_gas's_zero-point_energy_eV": {"permeation": 1.47, "diffusion": 1.35}, "rough_permeability": {"about": "By transition-state theory at each cell's highest top alone: (kT/h) × (q_top/q_gas) × exp(−E/kT) × L²/(3V) ÷ RT. E is the barrier to permeation with no zero-point energy, L the path's repeat and V the cell's volume. q_top is the partition function of the gas's vibrations there, less the lowest, and q_gas the free ideal gas's in a unit volume, both from the bottoms of their wells. Every method takes r²SCAN+rVV10's vibrations. For a dilute gas, the flux through a film is this times the difference in pressure, divided by the thickness. It leaves out other paths and tops, tunnelling, the film's own motion and any change in the film on heating. It's therefore uncertain by a power of ten at best, and by many where the barrier is high, the film is cold or the cells differ.", "median_log10_of_mol_per_m_s_Pa": {"25 °C": {"r²SCAN+rVV10": -40.9, "rev-vdW-DF2": -41.1, "PBE0-D3(BJ)": -39.5, "r²SCAN": -46.8}, "200 °C": {"r²SCAN+rVV10": -31.7, "rev-vdW-DF2": -31.8, "PBE0-D3(BJ)": -30.8, "r²SCAN": -35.4}, "400 °C": {"r²SCAN+rVV10": -26.9, "rev-vdW-DF2": -27.0, "PBE0-D3(BJ)": -26.3, "r²SCAN": -29.5}}, "r²SCAN+rVV10's_in_each_cell": {"25 °C": [-40.9], "200 °C": [-31.7], "400 °C": [-26.9]}}, "by_cell": {"cell 4": {"search": "The potential tried 71 windows and relaxed 18 hops among 10 sites, in 17,643 force calls. The path repeats after 13.6 Å. DFT was run at 2 of its 4 tops, and at 0 of rival paths.", "highest_top": {"energy_above_the_free_gas_eV": {"r²SCAN+rVV10": 1.44, "rev-vdW-DF2": 1.45, "PBE0-D3(BJ)": 1.35, "r²SCAN": 1.79}, "r²SCAN+rVV10": {"it_is": "a converged saddle", "zero-point_energy_above_the_free_gas's_eV": 0.03, "gas's_wavenumbers_per_cm": [130, 170, 200, 290, 490, 570, 1330, 2370], "gas's_bonds_Å": [1.168, 1.172], "nearest_contacts_Å": "C···H 1.97, O···H 2.11, O···H 2.21, C···H 2.32, O···H 2.65, O···Si 2.87", "gas's_Bader_charge": -0.11, "from_its_centre_to_the_untouched_film's_nearest_atom_Å": 1.52, "film's_largest_move_Å": "H 0.77", "film's_strain_energy_eV": 0.84, "film's_bonds_changed": "none", "gas's_atoms_from_its_centre_Å": "C 0.01 -0.01 -0.02; O -1.01 0.41 -0.43; O 1.00 -0.40 0.45", "film's_atoms_within_4_Å_of_that_centre": "H 0.39 -0.52 -1.89; H -0.17 -2.25 -0.59; H -2.02 -0.95 0.84; H -0.55 2.22 -1.60; Si -2.01 -0.45 2.23; Si 0.80 0.25 -3.07; H 2.29 -2.24 -0.97; Si -0.18 2.95 1.58; Si 2.01 1.79 2.13; Si -1.02 3.27 -0.66; Si -0.17 -1.43 3.38; Si -0.66 -3.50 -1.23; Si -2.13 1.90 2.45"}}, "barrier_to_diffusion_eV": {"r²SCAN+rVV10": 1.35, "rev-vdW-DF2": 1.27, "PBE0-D3(BJ)": 1.29, "r²SCAN": 1.36}, "the_step_across_that_top_in_r²SCAN+rVV10": {"gas's_move_Å": 2.4, "film's_largest_move_Å": 0.7, "smallest_ring_found_that_the_gas_passes_through": "Si₁₅", "larger_ring_found_around_the_gas_at_the_top": "Si₁₆", "top_above_the_minima_on_its_two_sides,_at_the_relaxations'_settings_eV": [0.95, 0.31]}}}, "notes_on_the_results": {"doubts": ["The gas broke up or bonded to the film in 282 of the learned potential's 684 relaxations to a site. Those runs are left out. Many starts force it into tight places, so that share isn't a likelihood. Such a reaction could hold it more tightly, or carry it through in another form. A path also has to go round any hop in which it reacts, which can make the barrier far higher.", "There is no value in cells 1, 2, 3 and 5. The learned potential found no endless path on which the gas that it was shown stays whole, so DFT had none to try.", "A cell with no path may be one of the higher ones, which would leave the medians too low."]}, "run_times": ["r²SCAN+rVV10 relaxation and vibrations of the free gas, in VASP (3 atoms): 608 s on 16 vCPUs (Intel Xeon).", "single points in r²SCAN+rVV10, then rev-vdW-DF2, then r²SCAN, then PBE0-D3(BJ), in VASP, 12 runs (3 to 123 atoms): 222 to 3,192 s each on 16 vCPUs (AMD EPYC, Intel Xeon).", "r²SCAN+rVV10 relaxation of the film alone, in VASP, 5 runs (120 atoms): 241 to 416 s each on 16 vCPUs (AMD EPYC, Intel Xeon).", "the search for sites and paths with the learned potential PET-MAD-S 1.6, 5 runs (123 atoms): 1,050 to 3,424 s each on 16 vCPUs (AMD EPYC).", "r²SCAN+rVV10 relaxation of the gas at a site, in VASP, 10 runs (123 atoms): 334 to 979 s each on 16 vCPUs (AMD EPYC, Intel Xeon).", "single points in r²SCAN+rVV10, in VASP, 6 runs (120 atoms): 321 to 554 s each on 16 vCPUs (AMD EPYC, Intel Xeon).", "r²SCAN+rVV10 vibrations of the gas in the held film, in VASP, 6 runs (123 atoms): 1,255 to 2,068 s each on 16 vCPUs (AMD EPYC, Intel Xeon).", "r²SCAN+rVV10 search for the saddle at a top, in VASP, 2 runs (123 atoms): 501 to 1,237 s each on 16 vCPUs (AMD EPYC, Intel Xeon).", "r²SCAN+rVV10 relaxations from both sides of the highest top, in VASP (123 atoms): 1,842 s on 16 vCPUs (Intel Xeon)."]}